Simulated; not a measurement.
{"formula": "Zr3NbSb", "space_group": "C2/m", "property": "orbital make-up of the electronic states", "method": {"name": "r²SCAN, with Löwdin's projections of the states", "program": "our DFT code", "known_error": "In our tests on 61 crystals, our DFT code and VASP agreed within 0.05 eV on a centre and 1 point on a share nine times in ten, but another choice of orbitals often changes a share by 10 to 60% of itself, and typically moves a centre by 0.1 eV, or by 0.3 for an early metal's d and 0.7 for a metal's p."}, "notes": ["Our DFT code projects the states on free atoms' orbitals, made orthogonal by Löwdin's method, and our own script averages over energy, so counts and shares are approximate.", "A shell's centre is the mean energy of the middle 80% of its filled states, over all its element's atoms, and its marks are the means around their 10% and 90% points. Its count includes its share of the bonds, so a formally empty shell has one too.", "Energies are from the Fermi level, and states are counted down to −17 eV. A shell may have gaps between its marks, so its centre is a mean and needn't be a level. Weight in a distant band can pull a mark far out, and the centre too.", "Densities of states are of both spins, and are converged to about 5%, except beside narrow peaks and in dips. Those at the Fermi level are averaged over about 0.1 eV, so beside a steep edge they take in its tail.", "The rest of the states lies in shells that aren't named, such as most elements' outer s, or in no orbital, as between the atoms. Most metals' empty p shells aren't projected on, so their neighbours' counts and shares take in part of that weight.", "These states are calculated without spin–orbit coupling, which would split Sb 5p."], "structure": {"cell": {"a": 16.406, "b": 3.66, "c": 7.409, "beta": 103.11}, "sites": [["Zr", "4i", 0.0975, 0, 0.0404], ["Zr", "4i", 0.0979, 0, 0.5564], ["Zr", "4i", 0.295, 0, 0.6628], ["Nb", "4i", 0.2998, 0, 0.135], ["Sb", "4i", 0.4963, 0, 0.7479]], "relaxed_in": "r²SCAN", "starting_structure": "a calculated one from the Alexandria database"}, "values": {"filled_shells": {"Zr 4d": {"electrons_per_atom": 3.1, "centre_eV": -1.66, "lower_mark_eV": -4.2, "upper_mark_eV": -0.4}, "Nb 4d": {"electrons_per_atom": 4.3, "centre_eV": -1.44, "lower_mark_eV": -2.8, "upper_mark_eV": -0.5}, "Sb 5s": {"electrons_per_atom": 1.5, "centre_eV": -10.35, "lower_mark_eV": -11.2, "upper_mark_eV": -7.5}, "Sb 5p": {"electrons_per_atom": 3.6, "centre_eV": -3.68, "lower_mark_eV": -5.3, "upper_mark_eV": -1.3}}, "states_at_the_fermi_level_per_eV_per_atom": 0.97, "mean_states_per_eV_per_atom_in_ranges_from_the_fermi_level": {"−1.5 to 0 eV": 1.12, "−0.3 to 0 eV": 0.8, "0 to 0.3 eV": 0.93, "0 to 1.5 eV": 0.85}, "shares_at_the_fermi_level_percent": {"Zr 4d": 67, "Nb 4d": 19, "Sb 5p": 3, "Sb 5s": 1, "the rest": 10}, "states_at_the_fermi_level_per_eV_per_atom_of_its_element": {"Zr 4d": 1.09, "Nb 4d": 0.94, "Sb 5s": 0.024, "Sb 5p": 0.17}}, "ground_state": {"method": "r²SCAN", "program": "our DFT code", "energy_above_hull_meV_per_atom": 111, "magnetic_order": "none"}, "notes_on_the_results": {"notes": ["Within 1.5 eV of the Fermi level the density of states, per eV and atom and averaged over about 0.1 eV, is highest (1.57) at −1.00 eV. It stays above half of that from −2.38 to −0.38 eV, which reaches beyond those 1.5 eV. Within 1.5 eV of the Fermi level it is lowest (0.60) at +0.40 eV."]}, "run_times": {"this_property": ["Our DFT code, r²SCAN single point with density of states (10 atoms, 500 k-points, 2,916-point k-mesh for the density of states): 80 s on 16 vCPUs (AMD EPYC)."]}}